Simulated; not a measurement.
{"formula": "Ca3C3Br2", "space_group": "Cmcm", "property": "relaxed structure and formation energy", "method": {"name": "r²SCAN", "program": "dft", "known_error": "On compounds other than oxides and halides in our tests, it missed measured formation enthalpies by 0.06 eV per atom and volumes by 1.6% on average. Its competing phases and elements may have used any of our builds. Put on one zero, their energies agreed within 0.13 meV per atom in nine of ten, but about one magnetic run in fifty ended in another state."}, "notes": ["A learned potential took the relaxation's first steps, and DFT finished it. No distortion of lower symmetry was looked for, except any that an order of spins or orbitals brings, so the crystal may be unstable against one.", "The hull is built from a list of measured and predicted phases of these elements, in the same method. Most of those were relaxed by a learned potential and then loosely by DFT, which in a few left the potential's cell as it was.", "A label such as Ca1 counts that element's sites, in the structure's order.", "Our list of phases has no other structure of this formula, so none was compared.", "The gap in r²SCAN is typically 20 to 30% too narrow, by our tests."], "values": {"formation_energy_eV_per_atom": -1.057, "energy_above_hull_meV_per_atom": 0, "cohesive_energy_eV_per_atom": 5.03, "band_gap_eV": 1.54, "gap_is_direct": false, "least_direct_gap_eV": 1.62, "density_g_per_cm3": 3.29, "volume_Å3_per_atom": 19.93, "magnetic_order": "none", "dimensions_of_bonding": 3, "is_polar": false, "nearest_neighbours_Å": {"C–C": 1.33, "Ca–C": 2.51, "Ca–Br": 2.88}, "neighbours": {"Ca1": "6 C (2 at 2.53 and 4 at 2.79 Å) and 4 Br (2 at 2.93 and 2 at 3.42 Å)", "Ca2": "3 C (1 at 2.51 and 2 at 2.61 Å) and 3 Br (1 at 2.88 and 2 at 3.06 Å) [CaC₃Br₃ octahedron, angles 73 to 97°; 2 more C at 3.26 Å]", "C1": "2 C at 1.33 Å (169° apart) and 2 Ca at 2.53 Å", "C2": "1 C at 1.33 Å and 5 Ca (1 at 2.51, 2 at 2.61 and 2 at 2.79 Å)", "Br1": "6 Ca (4 at 3.06 and 2 at 3.42 Å)", "Br2": "4 Ca (2 at 2.88 and 2 at 2.93 Å)"}, "shortest_distances_of_other_pairs_Å": {"Ca–Ca": 3.44}, "lowest_mixture_of_other_formulas": [{"formula": "Ca2C3", "space_group": "C2/m", "share_of_atoms": 0.625, "formation_energy_eV_per_atom": -0.28, "structure_is_from": "our own calculations"}, {"formula": "CaBr2", "space_group": "R-3m", "share_of_atoms": 0.375, "formation_energy_eV_per_atom": -2.313, "structure_is_from": "Alexandria"}], "energy_above_that_mixture_meV_per_atom": -15}, "structure": {"cell": {"a": 3.912, "b": 13.906, "c": 11.723}, "sites": [["Ca", "4c", 0, 0.1268, 0.25], ["Ca", "8f", 0, 0.3387, 0.0594], ["C", "4c", 0, 0.7424, 0.25], ["C", "8f", 0, 0.2665, 0.637], ["Br", "4a", 0, 0, 0], ["Br", "4c", 0, 0.4698, 0.25]], "relaxed_in": "r²SCAN", "before_relaxation": {"source": "a calculated one, made by putting other elements into a structure from the Materials Project or the Crystallography Open Database and relaxing it with the learned potential PET-OMat", "space_group": "Cmcm", "cell": {"a": 3.953, "b": 13.965, "c": 11.772}, "sites": [["Ca", "4c", 0, 0.1277, 0.25], ["Ca", "8f", 0, 0.3389, 0.0585], ["C", "4c", 0, 0.7428, 0.25], ["C", "8f", 0, 0.2657, 0.637], ["Br", "4a", 0, 0, 0], ["Br", "4c", 0, 0.4706, 0.25]]}}, "notes_on_the_results": {"notes": ["Through its 6 C and 4 Br, Ca1 shares faces with 2 Ca, edges with 10 Ca, and corners with 6 Ca. Through its 3 C and 3 Br, Ca2 shares edges with 10 Ca, and corners with 5 Ca (Ca–Br/C–Ca 102 to 180°).", "The formation energy is relative to fcc Ca, graphite and solid Br₂.", "The CaBr₂ in the mixture lies 8 meV per atom below a measured form, which is in space group Pnnm (COD 4031227).", "The relaxed crystal is itself among the listed phases, one built by analogy with a form of Ca₃C₃Cl₂.", "No moments survive from a start with parallel spins.", "The band gap is indirect, from Γ to the zone-boundary point k = (0, 1, 0). The least direct gap lies at the zone-boundary point k = (0, 1, 0). Here k is in the reciprocal axes of the conventional cell."]}, "run_times": {"relaxation_and_ground_state": ["r²SCAN single point, 2 runs (16 atoms): 15 s (40 k-points, spin-polarised) and 27 s (144 k-points) on 4 vCPUs.", "r²SCAN relaxation (16 atoms, 40 k-points, 4 steps): 12 s on 4 vCPUs (Intel Xeon 6975P-C).", "r²SCAN single point with band energies, 2 runs (16 atoms, 40 k-points): 15 s (bands at 17 k-points) and 40 s (bands at 66 k-points) on 4 vCPUs (Intel Xeon).", "Together these used 7.3 vCPU-minutes."]}}